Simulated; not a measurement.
{"formula": "V2(PO4)(P2O7)", "space_group": "P-1", "property": "Bader charges", "method": {"name": "r²SCAN+U (U = 1 eV on V), with Bader's analysis of the density", "program": "our DFT code", "known_error": "In our tests on over 100 crystals, our DFT code's and VASP's mean charges of an element differed by 0.01 e in the median, and by about 0.3 e at most, in perchlorates, where our DFT code's match a calculation with all the electrons."}, "notes": ["Sites are numbered by element in the order of the structure's list, and are given only where an element's atoms differ by 0.05 e or more.", "A Bader charge is not an oxidation state: in a salt it's usually smaller, and in an alloy it also counts how the atoms share the space.", "Our own script averages the atoms' charges, and gives any maximum of the density on a bond between two like atoms of a non-metal or metalloid to those atoms.", "The remaining notes are on the crystal's structure and ground state.", "In our tests on oxides, the gap in r²SCAN with a U missed measured ones by 0.5 eV on average, and was about as often too wide as too narrow.", "r²SCAN+U can choose the wrong magnetic order, or give one to a crystal that really has none.", "With a U, an order of the d orbitals can distort a crystal far more than it really does."], "caution": "The crystal's structure or ground state is in some doubt; see the notes after the results.", "structure": {"cell": {"a": 7.157, "b": 7.18, "c": 8.823, "alpha": 70.61, "beta": 71.27, "gamma": 71.92}, "sites": [["V", "2i", 0.1096, 0.1418, 0.036], ["V", "2i", 0.3679, 0.3871, 0.4585], ["P", "2i", 0.0401, 0.4567, 0.2532], ["P", "2i", 0.3237, 0.9503, 0.7115], ["P", "2i", 0.4578, 0.8336, 0.2093], ["O", "2i", 0.0108, 0.6415, 0.0988], ["O", "2i", 0.0519, 0.2661, 0.2058], ["O", "2i", 0.1399, 0.5172, 0.6029], ["O", "2i", 0.1471, 0.9666, 0.8713], ["O", "2i", 0.2361, 0.4542, 0.2852], ["O", "2i", 0.2555, 0.8973, 0.164], ["O", "2i", 0.2783, 0.125, 0.5677], ["O", "2i", 0.3657, 0.222, 0.9316], ["O", "2i", 0.3808, 0.7432, 0.6829], ["O", "2i", 0.4618, 0.6644, 0.3702], ["O", "2i", 0.4865, 0.0269, 0.2418]], "relaxed_in": "r²SCAN+U (U = 1 eV on V)", "starting_structure": "a calculated one from the Materials Project"}, "values": {"mean_charges_e": {"V": 2.19, "P": 3.9, "O": -1.46}, "charges_of_unlike_sites_e": {"V1": 2.29, "V2": 2.09, "O1": -1.32, "O2": -1.4, "O3": -1.47, "O4": -1.46, "O5": -1.45, "O6": -1.44, "O7": -1.51, "O8": -1.45, "O9": -1.48, "O10": -1.5, "O11": -1.6}, "mean_basin_volumes_Å3": {"V": 7.4, "P": 2.8, "O": 15.0}}, "ground_state": {"method": "r²SCAN+U", "program": "our DFT code", "energy_above_hull_meV_per_atom": 8, "magnetic_order": "ferromagnetic", "kind_of_order_is_decided_in_this_method": false}, "notes_on_the_results": {"notes": ["The basins leave out 5% of the cell, where the density is under 0.001 electrons per bohr³.", "The remaining notes are on the crystal's structure and ground state.", "The crystal's relaxation began in space group C2/c with 32 atoms in the primitive cell, and didn't keep that symmetry.", "The magnetic order is undecided, since an order that lay near or below parallel spins in rougher runs has no final run on this structure."]}, "run_times": {"this_property": ["Our DFT code, r²SCAN+U single point with Bader charges (32 atoms, 288 k-points, spin-polarised): 4.2 min on 16 vCPUs (AMD EPYC)."]}}